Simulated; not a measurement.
{"formula": "Cu2Ga", "space_group": "Pnma", "property": "electric field gradients and quadrupole couplings", "method": {"name": "r²SCAN", "program": "dft", "known_error": "In our tests on 74 crystals, 83 quadrupole couplings of various elements lay typically 10% from the measured ones, and within 25% four times in five, though small ones can be far off."}, "notes": ["The gradients are for atoms at rest. Vzz is the tensor's principal value of largest size. A coupling is the size of eQVzz/h, for the isotope's tabulated quadrupole moment Q (Stone, IAEA, INDC(NDS)-0833, 2021). A site's number counts its element's sites in the structure's order."], "caution": "Some of these results are doubtful; see the notes after them.", "values": {"sites": {"Cu1": {"Vzz_1e21_V_per_m2": -1.9, "asymmetry": 0.41, "Vzz_axis": "at 79° to its shortest bond (to Ga)", "isotope": "63Cu", "quadrupole_coupling_size_MHz": 10.1, "highest_NQR_line_MHz": 5.19}, "Cu2": {"Vzz_1e21_V_per_m2": 1.68, "asymmetry": 0.33, "Vzz_axis": "at 26° to its shortest bond (to Ga)", "isotope": "63Cu", "quadrupole_coupling_size_MHz": 8.95, "highest_NQR_line_MHz": 4.55}, "Ga": {"Vzz_1e21_V_per_m2": -1.9, "asymmetry": 0.93, "isotope": "69Ga", "quadrupole_coupling_size_MHz": 7.86, "highest_NQR_line_MHz": 4.46}}}, "structure": {"cell": {"a": 5.202, "b": 3.679, "c": 7.816}, "sites": [["Cu", "4c", 0.1137, 0.25, 0.2437], ["Cu", "4c", 0.1314, 0.25, 0.5797], ["Ga", "4c", 0.143, 0.25, 0.9083]], "relaxed_in": "r²SCAN", "starting_structure": "a calculated one from the Alexandria database"}, "ground_state": {"method": "r²SCAN", "program": "dft", "energy_above_hull_meV_per_atom": 34, "magnetic_order": "none"}, "notes_on_the_results": {"notes": ["By Löwdin's projections, Cu1's d orbitals hold 9.74 electrons, and dxy + dx²−y² − (dxz + dyz)/2 − dz² is −0.04, with z along the axis of Vzz; Cu2's d orbitals hold 9.74 electrons, and dxy + dx²−y² − (dxz + dyz)/2 − dz² is +0.02, with z along the axis of Vzz. These counts move charge from anions to cations, so they compare only between sites with like neighbours, and to about 0.03 electron. A positive imbalance makes Vzz more positive, but uneven p orbitals, which aren't counted, often outweigh it.", "At Ga, a coarser mesh of k-points may change the gradient by up to a quarter, or by 0.04 × 10²¹ V/m² where it is small.", "Where the asymmetry is near 1, Vzz's sign and axis say little."]}, "run_times": {"this_property": ["r²SCAN single point with electric field gradients (12 atoms, 1,248 k-points): 34 s on 16 vCPUs (Intel Xeon).", "r²SCAN single point with electric field gradients (12 atoms, 600 k-points): 85 s on 4 vCPUs (Intel Xeon).", "r²SCAN single point (12 atoms, 560 k-points): 1.7 min on 4 vCPUs (Intel Xeon).", "Together these used 21 vCPU-minutes."]}}